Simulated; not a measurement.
{"formula": "K3Pr2ErTe6", "space_group": "C2/m", "property": "refractive index and optical absorption", "method": {"name": "r²SCAN+rVV10 by independent particles, moved to HSE06's gap, without excitons, local fields, phonons or spin–orbit coupling", "program": "our DFT code", "known_error": "We have no test with 4f electrons held in the core, and in our tests on 54 other crystals with direct gaps over 1.2 eV, it missed the refractive index measured below the gap by 3% on average."}, "notes": ["If p, d or f levels of Te form a band edge, spin–orbit coupling mixes them, which can brighten a weak or forbidden transition, though not one that parity forbids, and can shrink the spread between polarisations. The 4f electrons of Pr and Er are held in the core, so every transition from or to them is missing, and the real crystal can absorb light below these onsets.", "The onsets share the error of HSE06's gap. In our tests on six semiconductors with 4f electrons in the core, HSE06's gap was narrower than the measured one, mostly an edge of absorption, by 0.35 eV on average and by up to 0.6.", "Coordinates of k are in the reciprocal axes of the conventional cell.", "The remaining notes are on the crystal's structure and ground state.", "Pr and Er are calculated as trivalent, with their 4f electrons held in the core, so those moments and levels are left out. Their PAW files are pslibrary's, regenerated with an added f projector that was set by agreement with VASP.", "The gap in r²SCAN+rVV10 is typically 20 to 30% too narrow, by our tests.", "With spin–orbit coupling a gap in r²SCAN+rVV10 is usually too narrow, so it needn't be nearer the real one than the gap without.", "The ground state's values with spin–orbit coupling are our DFT code's without it, plus the changes that VASP finds in r²SCAN, since our DFT code can't add it with our PAW files that hold 4f electrons in the core."], "caution": "Some of these results are doubtful; see the notes after them.", "values": {"refractive_index_at_long_wavelengths": 2.5, "electronic_permittivity": 6.27, "refractive_index_at_589_nm": 2.84, "refractive_index_at_589_nm_by_polarisation": {"perpendicular to the ab plane": 2.6, "along b": 2.95, "along a": 2.95}, "birefringence_at_long_wavelengths": 0.185, "birefringence_at_589_nm": 0.347, "abbe_number": null, "onset_of_direct_absorption_at_1_per_μm_eV": 2.69, "onset_above_band_gap_eV": 0.81, "onset_of_direct_absorption_at_10_per_μm_eV": 2.8, "direct_absorption_at_589_nm_per_μm": 0, "efficiency_of_an_ideal_solar_cell_0.5_μm_thick_by_direct_absorption_percent": 6.1}, "structure": {"cell": {"a": 7.884, "b": 13.657, "c": 8.525, "beta": 107.99}, "sites": [["K", "2a", 0, 0, 0], ["K", "4g", 0, 0.3296, 0], ["Pr", "4h", 0, 0.1661, 0.5], ["Er", "2d", 0, 0.5, 0.5], ["Te", "4i", 0.2508, 0, 0.7172], ["Te", "8j", 0.2329, 0.3389, 0.7159]], "relaxed_in": "r²SCAN+rVV10", "starting_structure": "a calculated one from the Alexandria database"}, "ground_state": {"method": "r²SCAN+rVV10", "program": "our DFT code", "energy_above_hull_meV_per_atom": 5, "magnetic_order_without_4f_moments": "none"}, "notes_on_the_results": {"notes": ["Every transition is moved up by 0.40 eV, which makes the least direct gap 2.48 eV, as in HSE06. The band gap in HSE06 is 1.89 eV, and without phonons nothing is absorbed between the two.", "The transition across r²SCAN+rVV10's least direct gap, at a point near k = (0, 0.84, 0), is forbidden or nearly so: its Kane energy 2|p|²/m is under 0.01 eV. The first transition at that point whose mean Kane energy is 1 eV or more lies 0.40 eV higher.", "Some polarisation reaches 1 per μm at 2.68 eV, and at 2.77 eV all of them do, a spread of 0.09 eV. The first polarisation lies at 7° from a and the last perpendicular to the ab plane, 81° apart.", "Up to 9 eV, the mean ε₂, smoothed by 0.1 eV, has peaks of 12 at 3.1 eV and 9.4 at 5.2 eV.", "The mean index rises by 0.4693 from 656 to 486 nm, for an Abbe number of 3.9, which doesn't count, since the crystal absorbs at or near those wavelengths.", "Sunlight (AM1.5G) offers 17.3 mA/cm² above the band gap of 1.89 eV, of which a film 500 nm thick on a mirror, with no reflection at its front, absorbs 4.3 by direct transitions. With only the radiative loss of a perfect absorber with that gap, a film's efficiency would be 6.1%. With so indirect a gap a real film also absorbs with a phonon's help, as silicon does, and could be far more efficient.", "Spin–orbit coupling, which is left out, narrows the least direct gap by an estimated 0.12 eV, and may move the onsets by as much.", "The remaining notes are on the crystal's structure and ground state.", "The ground state's band edges weren't searched for again with spin–orbit coupling, so its gap with that may be too wide."]}, "run_times": {"this_property": ["Our DFT code, HSE06 single point with band energies (12 atoms, 3×3×3 k-mesh, bands at 8 k-points): 8.3 min on 16 vCPUs (Intel Xeon).", "Our DFT code, r²SCAN+rVV10 single point with independent-particle optics (12 atoms, 36 k-points, 167 bands, k·p interpolation between the k-points): 3.2 min on 4 vCPUs (Intel Xeon).", "Our DFT code, r²SCAN+rVV10 single point with independent-particle optics (12 atoms, 36 k-points, 1 k-point for the optics, 41 empty bands): 91 s on 4 vCPUs (Intel Xeon).", "Together these used 2.5 vCPU-hours."]}}